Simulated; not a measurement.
{"formula": "Ca2CuSi", "space_group": "Amm2", "property": "plasma frequency and Fermi velocity", "method": {"name": "r²SCAN", "program": "The DFT code and BoltzTraP2 26.3.1", "known_error": "In our tests on 28 metals, its plasma frequencies missed the measured ones by 13% in the median and were mostly too high, most of all in the magnets Fe and FeSn, at 1.7 and 2.6 times the measured."}, "notes": ["BoltzTraP2 interpolated the bands from 348 irreducible k-points. The sums over the Fermi surface are at 300 K, without spin–orbit coupling. The plasma frequency is Drude's, unscreened. All electrons are taken to have one mean free path λ, which isn't calculated. Correlations that make electrons heavier are left out."], "caution": "The crystal's structure or ground state is in some doubt; see the notes after the results.", "structure": {"cell": {"a": 4.27, "b": 4.569, "c": 9.896}, "sites": [["Ca", "2a", 0, 0, 0], ["Ca", "2b", 0.5, 0, 0.2899], ["Cu", "2a", 0, 0, 0.6892], ["Si", "2b", 0.5, 0, 0.5979]], "relaxed_in": "r²SCAN", "starting_structure": "a calculated one from the Alexandria database"}, "values": {"plasma_frequency_eV": 3.26, "rms_fermi_velocity_1e5_m_per_s": 4.63, "resistivity_times_mean_free_path_1e-16_ohm_m2": 22.8, "lowest_plasma_frequency_eV": 2.59, "highest_plasma_frequency_eV": 3.84, "resistivity_times_mean_free_path_along_best_axis_1e-16_ohm_m2": 19.0, "resistivity_times_mean_free_path_along_worst_axis_1e-16_ohm_m2": 36.6}, "ground_state": {"method": "r²SCAN", "program": "dft", "energy_above_hull_meV_per_atom": 61, "magnetic_order": "none"}, "notes_on_the_results": {"notes": ["The plasma frequency is 3.84 eV along a, 3.23 along b and 2.59 along c, with a root mean square of 3.26. On their own k-mesh, these sums have 0.46 states per eV and atom at the Fermi level.", "The resistivity times λ is 19.0 × 10⁻¹⁶ Ω m² along b, 19.4 along a and 36.6 along c, with a harmonic mean of 22.8.", "The remaining notes are on the crystal's structure and ground state.", "Another structure of this formula, one from Alexandria in space group R3m, lies 27 meV per atom below the crystal."]}, "run_times": {"this_property": ["r²SCAN single point with band energies, 3 runs (4 atoms, 504 k-points): from 14 s (bands at 137 k-points) to 22 s (bands at 320 k-points) on 4 vCPUs (Intel Xeon), summing to 52 s.", "BoltzTraP2, band interpolation and Boltzmann transport, 2 runs (4 atoms, 3 bands): 2 s (137 irreducible k-points) and 3 s (348 irreducible k-points) on 4 vCPUs (AMD EPYC).", "Together these used 3.8 vCPU-minutes."]}}